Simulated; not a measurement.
{"formula": "CaSn2F11", "space_group": "Ibam", "property": "Mössbauer parameters", "of": {"nucleus": "119Sn"}, "method": {"name": "r²SCAN", "program": "dft", "known_error": "In our tests its isomer shifts missed 27 measured ones by 0.12 mm/s on average, and its splittings were typically a quarter off, and too large for tin(II)."}, "notes": ["The parameters are for atoms at rest. Velocities are for the γ ray of 23.87 keV. The splitting has the sign of eQVzz, for the excited level's tabulated quadrupole moment Q of −132 mb (Stone, IAEA, INDC(NDS)-0833, 2021).", "The hyperfine field rests on the calculated magnetic order, leaves out its orbital and dipolar parts, and isn't given as a value. At Sb in Pd₂MnSb it was 15% too large (Phys. Rev. C 13, OSTI 7362589).", "The isomer shift is against CaSnO₃ or SnO₂, from the density at the nucleus by a straight line that is fitted to the measured shifts of 27 sites. How well it ranks similar crystals hasn't been tested.", "Spin–orbit coupling is left out, which can move the gradients at and beside Sn. In our tests it moved some heavy elements' by next to nothing, and Bi's in Bi₂Se₃ by over half.", "The gradients are those of the magnetic state, whose order, uneven filling of the orbitals or slight distortion can give a site a gradient or an asymmetry that the structure's symmetry forbids.", "The remaining notes are on the crystal's structure and ground state.", "Where the moments lie on non-metals, the gap in r²SCAN can be far narrower than a hybrid functional's.", "r²SCAN can choose the wrong magnetic order, or give one to a crystal that really has none."], "caution": "The crystal's structure or ground state is in some doubt; see the notes after the results.", "structure": {"cell": {"a": 7.785, "b": 10.819, "c": 10.763}, "sites": [["Ca", "4a", 0, 0, 0.25], ["Sn", "8j", 0.2446, 0.2522, 0], ["F", "4d", 0.5, 0, 0], ["F", "8j", 0.0063, 0.6929, 0], ["F", "16k", 0.1773, 0.1326, 0.1257], ["F", "16k", 0.187, 0.1289, 0.3742]], "relaxed_in": "r²SCAN", "starting_structure": "a calculated one from the Alexandria database"}, "values": {"sites": {"Sn": {"isomer_shift_mm_per_s": -0.29, "quadrupole_splitting_mm_per_s": -1.57, "Vzz_1e21_V_per_m2": 18.8, "asymmetry": 0.16, "Vzz_axis": "towards a neighbouring F", "contact_hyperfine_field_T": null}}}, "ground_state": {"method": "r²SCAN", "program": "dft", "energy_above_hull_meV_per_atom": 64, "magnetic_order": "ferromagnetic", "kind_of_order_is_decided_in_this_method": false}, "notes_on_the_results": {"notes": ["At Sn the calculation gives a contact hyperfine field of −0.9 T, counted as positive along the crystal's net spin moment.", "By Löwdin's projections, Sn's valence shell holds 0.71 s and 1.17 p electrons, of which the p orbital along the axis of Vzz holds 0.38 electrons, and the two across it 0.39 each on average. These counts move charge from anions to cations, so they compare only between sites with like neighbours, and to about 0.03 electron. In our tests an imbalance of under 0.2 electron followed the gradient poorly. In a few test crystals an s electron was worth about +3.6 mm/s of shift, and a p electron −0.4.", "The remaining notes are on the crystal's structure and ground state.", "The crystal's relaxation moved far from the starting structure.", "The crystal's structure is within 0.1 Å of space group Cmmm.", "The magnetic order is undecided, since the lowest states are too close to rank with confidence."]}, "run_times": {"this_property": ["r²SCAN single point with electric field gradients (28 atoms, 96 k-points, spin-polarised): 37 s on 16 vCPUs (AMD EPYC).", "r²SCAN single point (28 atoms, 96 k-points, spin-polarised): 52 s on 16 vCPUs (AMD EPYC).", "Together these used 24 vCPU-minutes."]}}